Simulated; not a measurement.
{"formula": "Hg4NiF10", "space_group": "C2/m", "property": "refractive index and optical absorption", "method": {"name": "r²SCAN+U by independent particles, moved to HSE06's gap, without excitons, local fields, phonons or spin–orbit coupling", "program": "dft", "known_error": "We have no test on magnets, and in our tests on 54 other crystals with direct gaps over 1.2 eV, it missed the refractive index measured below the gap by 3% on average."}, "notes": ["In a magnet one shift for all transitions is crude, and those within an ion's own shell, which colour many such crystals, are missing. If p, d or f levels of Hg form a band edge, spin–orbit coupling mixes them, which can brighten a weak or forbidden transition, though not one that parity forbids, and can shrink the spread between polarisations.", "The onsets share the error of HSE06's gap. In our tests on 44 magnetic insulators of 3d metals, HSE06 missed the measured gap, mostly an edge of absorption, by 0.7 eV on average, and was usually too wide.", "The remaining notes are on the crystal's structure and ground state.", "In our tests on five chlorides and bromides, the gap in r²SCAN with a U was up to 1.5 eV too narrow. We have tested no fluoride, whose gap may be several eV too narrow.", "r²SCAN+U can choose the wrong magnetic order, or give one to a crystal that really has none."], "structure": {"cell": {"a": 6.444, "b": 4.1, "c": 15.675, "beta": 100.68}, "sites": [["Hg", "4i", 0.2029, 0, 0.6054], ["Hg", "4i", 0.3889, 0, 0.185], ["Ni", "2a", 0, 0, 0], ["F", "4i", 0.0266, 0, 0.1279], ["F", "4i", 0.1511, 0, 0.4477], ["F", "4i", 0.2529, 0, 0.7617], ["F", "4i", 0.3288, 0, 0.0356], ["F", "4i", 0.4429, 0, 0.3411]], "relaxed_in": "r²SCAN+U (U = 2.4 eV on Ni)", "starting_structure": "a calculated one from the Alexandria database"}, "values": {"refractive_index_at_long_wavelengths": 1.77, "electronic_permittivity": 3.12, "refractive_index_at_589_nm": 1.81, "refractive_index_at_589_nm_by_polarisation": {"along b": 1.78, "at 36° from a": 1.81, "at 47° from c": 1.83}, "birefringence_at_long_wavelengths": 0.047, "birefringence_at_589_nm": 0.046, "abbe_number": null, "onset_of_direct_absorption_at_1_per_μm_eV": 3.23, "onset_above_band_gap_eV": 0.97, "onset_of_direct_absorption_at_10_per_μm_eV": 4.52, "direct_absorption_at_589_nm_per_μm": 0, "efficiency_of_an_ideal_solar_cell_0.5_μm_thick_by_direct_absorption_percent": 3.5}, "ground_state": {"method": "r²SCAN+U", "program": "dft", "energy_above_hull_meV_per_atom": 62, "magnetic_order": "antiferromagnetic"}, "notes_on_the_results": {"notes": ["Every transition is moved up by 0.96 eV, which makes the least direct gap 2.26 eV, as in HSE06. That is also its band gap.", "The transition across r²SCAN+U's least direct gap is forbidden or nearly so: its Kane energy 2|p|²/m is under 0.01 eV. The first transition at that point whose mean Kane energy is 1 eV or more lies 2.00 eV higher.", "Direct absorption that is under 1 per μm, but can still matter in a thick piece, begins at the least direct gap of 2.26 eV.", "Some polarisation reaches 1 per μm at 3.18 eV, and at 3.50 eV all of them do, a spread of 0.32 eV. The first polarisation lies along b and the last nearly perpendicular to the bc plane, 90° apart.", "Up to 9 eV, the mean ε₂, smoothed by 0.1 eV, has peaks of 1.7 at 6.1 eV and 2.1 at 8.2 eV.", "The mean index rises by 0.0384 from 656 to 486 nm, for an Abbe number of 21.0, which doesn't count, since the crystal absorbs at or near those wavelengths.", "Sunlight (AM1.5G) offers 9.6 mA/cm² above the band gap of 2.26 eV, of which a film 500 nm thick on a mirror, with no reflection at its front, absorbs 2.0. With only the radiative loss of a perfect absorber with that gap, a film's efficiency would be 3.5%."]}, "run_times": {"this_property": ["HSE06 single point with band energies (30 atoms, 25 k-points, bands at 5 k-points, spin-polarised): 55 s on 32 vCPUs (Intel Xeon).", "r²SCAN+U single point with independent-particle optics (30 atoms, 100 k-points, 50-point k-mesh for the optics, 266 bands, k·p interpolation between the k-points, spin-polarised): 2.6 min on 16 vCPUs (Intel Xeon).", "r²SCAN+U single point with independent-particle optics (30 atoms, 100 k-points, 1 k-point for the optics, 49 empty bands, spin-polarised): 83 s on 16 vCPUs (Intel Xeon).", "Together these used 93 vCPU-minutes."]}}